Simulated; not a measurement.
{"formula": "HfZr4Ag", "space_group": "P4/mmm", "property": "relaxed structure and formation energy", "method": {"name": "r²SCAN", "program": "dft", "known_error": "On alloys and other crystals with few anions or none in our tests, it missed measured formation enthalpies by 0.05 eV per atom and volumes by 1.5% on average. Its competing phases and elements may have used any of our builds. Put on one zero, their energies agreed within 0.13 meV per atom in nine of ten, but about one magnetic run in fifty ended in another state."}, "notes": ["A learned potential took the relaxation's first steps, and DFT finished it. No distortion of lower symmetry was looked for, except any that an order of spins or orbitals brings, so the crystal may be unstable against one.", "The values with spin–orbit coupling rest on a further run, with no atom moved. All the others leave it out.", "The hull is built from a list of measured and predicted phases of these elements, in the same method. Most of those were relaxed by a learned potential and then loosely by DFT, which in a few left the potential's cell as it was.", "In our tests the cohesive energies of 22 transition metals missed by 0.4 eV per atom on average, and a compound carries its elements' errors in proportion.", "The states at the Fermi level are averaged over about 0.1 eV.", "A label such as Zr1 counts that element's sites, in the structure's order.", "The formation energy is relative to hcp Hf, ω-Zr (lower in r²SCAN than its usual form) and fcc Ag.", "Our list of phases has no other structure of this formula, so none was compared."], "structure": {"cell": {"a": 3.196, "c": 12.942}, "sites": [["Hf", "1a", 0, 0, 0], ["Zr", "2g", 0, 0, 0.3442], ["Zr", "2h", 0.5, 0.5, 0.1724], ["Ag", "1d", 0.5, 0.5, 0.5]], "relaxed_in": "r²SCAN", "before_relaxation": {"source": "a calculated one from the Alexandria database", "space_group": "P4/mmm", "cell": {"a": 3.182, "c": 13.115}, "sites": [["Hf", "1a", 0, 0, 0], ["Zr", "2g", 0, 0, 0.342], ["Zr", "2h", 0.5, 0.5, 0.1702], ["Ag", "1d", 0.5, 0.5, 0.5]]}}, "values": {"formation_energy_eV_per_atom": -0.003, "energy_above_hull_meV_per_atom": 61, "cohesive_energy_eV_per_atom": 5.34, "band_gap_eV": 0.0, "states_at_fermi_level_per_eV_per_atom": 1.12, "unenhanced_sommerfeld_coefficient_mJ_per_K2_per_mol_of_atoms": 2.64, "density_g_per_cm3": 8.18, "volume_Å3_per_atom": 22.03, "magnetic_order": "none", "formation_energy_with_spin_orbit_eV_per_atom": -0.005, "band_gap_with_spin_orbit_eV": 0.0, "states_at_fermi_level_with_spin_orbit_per_eV_per_atom": 1.14, "dimensions_of_bonding": 3, "is_polar": false, "nearest_neighbours_Å": {"Zr–Ag": 3.03, "Zr–Zr": 3.17, "Hf–Zr": 3.18}, "neighbours": {"Hf": "8 Zr at 3.18 Å and 4 Hf at 3.20 Å [cuboctahedron]", "Zr1": "4 Ag at 3.03 Å and 8 Zr (4 at 3.17 and 4 at 3.20 Å) [cuboctahedron]", "Zr2": "8 Zr (4 at 3.17 and 4 at 3.20 Å) and 4 Hf at 3.18 Å [cuboctahedron]", "Ag": "8 Zr at 3.03 Å and 4 Ag at 3.20 Å [cuboctahedron]"}, "lowest_mixture_of_other_formulas": [{"formula": "Zr2Ag", "space_group": "I4/mmm", "share_of_atoms": 0.5, "formation_energy_eV_per_atom": -0.097, "structure_is_from": "the Materials Project"}, {"formula": "HfZr2", "space_group": "P6/mmm", "share_of_atoms": 0.5, "formation_energy_eV_per_atom": -0.03, "structure_is_from": "OQMD"}], "energy_above_that_mixture_meV_per_atom": 61}, "notes_on_the_results": {"notes": ["No lower state came from starting with parallel or opposed spins."]}, "run_times": {"relaxation_and_ground_state": ["The learned potential PET-MAD, first guess at the structure, which DFT may not use (6 atoms): 12 s on 4 vCPUs (AMD EPYC).", "r²SCAN single point, 11 runs: from 8 s (6 atoms, 256 k-points, light settings) to 39 s (12 atoms, 128 k-points, spin-polarised, light settings) on 4 vCPUs (AMD EPYC), summing to 3.3 min.", "r²SCAN relaxation (6 atoms, 256 k-points, 5 steps): 16 s on 4 vCPUs (AMD EPYC).", "r²SCAN single point with band energies (6 atoms, 324 k-points, bands at 175 k-points): 11 s on 4 vCPUs (AMD EPYC).", "r²SCAN single point with density of states (6 atoms, 243 k-points, 1,944-point k-mesh for the density of states): 14 s on 4 vCPUs (AMD EPYC).", "r²SCAN+SOC single point with density of states (6 atoms, 243 k-points, 1,944-point k-mesh for the density of states): 22 s on 16 vCPUs (AMD EPYC).", "Together these used 23 vCPU-minutes."]}}